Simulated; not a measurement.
{"series": "Guests making the same hops into vacancies of amorphous Hf₄₁Si₁₁N₄₈, in which only the guest changes", "guest": "Zr", "host": "amorphous Hf₄₁Si₁₁N₄₈", "what": "One Zr atom on a site of Hf, hopping into a vacancy of that site's element beside it. A real glass needn't diffuse by vacancies, which can close up, above all when it's warm.", "method": "Plane-wave PAW DFT in our DFT code, in neutral cells at the host's own lattice, with a Gaussian smearing of 0.1 eV and no vibrational terms. r²SCAN relaxed the atoms to about 0.025 eV/Å, and ran climbing-image elastic bands to 0.06, at the one k-point (¼, ¼, ¼) and without the program's default test that a top has only one unstable direction. Its energies are single points with a search for lower electronic states, on a shifted 2×2×2 mesh, with a smooth cutoff centred on 510 eV, and are extrapolated to no smearing. PBEsol and RPBE have the same structures, scaled to the host's volume in that functional, with no relaxation or search of their own, so a very low barrier can come out negative. They start from r²SCAN's state, or for a foreign guest from V to Ni afresh, with a moment on it.", "search": "The learned potential PET-MAD-S 1.6 tried 24 random vacancies, each with up to three of its nearest like atoms. 21 stayed open at both ends of a hop with a barrier, and each took its easiest such hop. r²SCAN ran 12 of them for the host's own atom, and these are among those that it confirmed. So they aren't a fair sample of all its sites, and probably favour that atom over a guest. A guest starts from that atom's band. The potential also relaxed three bowed paths for it, and r²SCAN ran the lowest that went another way, if that was about as low. Other neighbours' hops, and the vacancy's way back round the guest, weren't tried.", "definitions": "The substitution energy is that of exchanging a host atom for the guest, with both elements as reservoirs. It and the binding count from any lower state to which the host relaxed once its atom was put back (host_settled_by_eV). A vacancy's formation energy is against its own element too. The binding is positive where the guest makes the vacancy cheaper to form. The barrier is the path's top over its start. The activation over the host's own atom is the guest's barrier, less that atom's on the same hop and less the binding. An element's reference is its crystal, relaxed in each functional: hexagonal close-packed Zr; hexagonal close-packed Hf. A rate is (kT/h) exp(−barrier/kT), with that prefactor assumed, for a guest that is already at the start. It ignores the hop back, and so is no rate of diffusion. Neighbours lie within 0.45 Å of the sum of the two covalent radii. Charges and volumes are Bader's, and are null where the program warned of unstable basins at or beside the guest, and for Be, whose charges proved erratic. Moments are Hirshfeld's, and in a host that is otherwise no magnet a small one on the cell alone may be an artefact. atoms_near lists those within 3.6 Å of the guest, by their x, y and z from it in Å. band is at the one k-point, and gives each image's distance of the guest from its start in Å, and its energy in eV. Of the other bands, an unfinished one was usually stopped as too high, so its top is no saddle, and one to no well ends under 0.05 eV below its top. band's_warnings are the program's own codes. estimated_change_at_a_relaxed_volume_eV comes from the pressures and the bulk modulus, and isn't included in any value.", "lab_check": "This sort of host hasn't been checked. In metallic glasses, changes between guests in the main method's mean activation over the host's own atom missed those in measured activation energies of diffusion by 105% of their size.", "known_errors": "Sites differ, and one guest's barriers in one host scatter by a median 60% of their mean. A missed path leaves a barrier too high. Twice as many bowed paths from another seed moved 48 barriers by a mean of 0.000 eV (0.0% of their mean size). Going from the one k-point to the mesh moved 1309 barriers of voids and vacancies by a mean of 0.05 eV (5% of their mean size), and a 3×3×3 mesh then moved 16 voids' barriers by a mean of 0.02 eV (1% of their mean size). VASP's r²SCAN, on the same structures, differed from 23 barriers by a mean of 0.005 eV (0.5% of their mean size). The test of a top's order left 13 voids' barriers unchanged, 12 of them in metallic glasses. Three more, in trial cells of nitrides, gave no comparison, as the repeat found a lower start. No larger cell was tried.", "the_host": {"cells": "3 periodic cells with no surface, chosen from four or five for a low energy and no strong Bragg peak, though so small a cell can be partly ordered or demixed. Learned potentials quenched them from the melt (NEP89, under 1 GPa, at about 600 K/ps; PET-MAD-S 1.6 at about 300 K/ps), with springs to keep hot anions from pairing. The learned PET-MAD-S 1.6 annealed each briefly and kept whichever of 430 or more local disturbances, swaps of unlike atoms among them, lowered it, and r²SCAN relaxed it to about zero stress. Such a glass can still settle further, and a deposited film can be more porous, less pure or crystalline.", "atoms_in_a_cell": {"Hf": 46, "N": 54, "Si": 12}, "in_r²SCAN_without_spin": {"density_g_cm3": 9.89, "one_cell's_rough_bulk_modulus_GPa": 170, "states_at_the_Fermi_level_per_eV_and_atom": 0.15, "mean_Bader_charges_e": {"Hf": 2.19, "N": -1.85, "Si": -0.09}}}, "over_the_hops": {"on_Hf_sites": {"substitution_energy_eV": {"count": 4, "mean": {"r²SCAN": -0.07, "PBEsol": -0.07, "RPBE": -0.09}, "r²SCAN's_range": [-0.14, 0.09], "r²SCAN's_standard_error": 0.05, "methods'_agreement_beyond_0.05_eV": {"on_each_member's_sign": {"agree": 3, "disagree": 0, "too_close_to_tell": 1}, "on_each_pair's_order": {"agree": 3, "disagree": 0, "too_close_to_tell": 3}}}, "binding_to_the_vacancy_eV": {"count": 4, "mean": {"r²SCAN": 0.02, "PBEsol": 0.01, "RPBE": 0.0}, "r²SCAN's_range": [-0.1, 0.11], "r²SCAN's_standard_error": 0.04, "methods'_agreement_beyond_0.05_eV": {"on_each_member's_sign": {"agree": 2, "disagree": 0, "too_close_to_tell": 2}, "on_each_pair's_order": {"agree": 5, "disagree": 0, "too_close_to_tell": 1}}}, "barrier_eV": {"count": 4, "mean": {"r²SCAN": 1.78, "PBEsol": 1.76, "RPBE": 1.62}, "r²SCAN's_range": [1.26, 2.69], "r²SCAN's_standard_error": 0.33, "methods'_agreement_beyond_0.05_eV": {"on_each_member's_sign": {"agree": 4, "disagree": 0}, "on_each_pair's_order": {"agree": 5, "disagree": 0, "too_close_to_tell": 1}}}, "activation_over_the_host's_own_atom_eV": {"count": 4, "mean": {"r²SCAN": -0.05, "PBEsol": -0.02, "RPBE": -0.03}, "r²SCAN's_range": [-0.15, 0.07], "r²SCAN's_standard_error": 0.04, "methods'_agreement_beyond_0.05_eV": {"on_each_member's_sign": {"agree": 2, "disagree": 0, "too_close_to_tell": 2}, "on_each_pair's_order": {"agree": 3, "disagree": 0, "too_close_to_tell": 3}}}}}, "hops": [{"hop": 1, "cell": 1, "between_sites_of": "Hf", "barrier_eV": {"r²SCAN": 1.26, "PBEsol": 1.24, "RPBE": 1.2}, "end_over_start_eV": {"r²SCAN": 0.23, "PBEsol": 0.01, "RPBE": 0.28}, "substitution_energy_eV": {"r²SCAN": -0.11, "PBEsol": -0.1, "RPBE": -0.14}, "binding_to_the_vacancy_eV": {"r²SCAN": 0.0, "PBEsol": -0.01, "RPBE": -0.03}, "activation_over_the_host's_own_atom_eV": {"r²SCAN": 0.07, "PBEsol": 0.06, "RPBE": 0.08}, "barrier_of_the_host's_own_atom_eV": {"r²SCAN": 1.19, "PBEsol": 1.19, "RPBE": 1.15}, "vacancy's_formation_energy_with_no_guest_eV": {"r²SCAN": 2.81, "PBEsol": 3.36, "RPBE": 2.31}, "log10_of_the_hop's_rate_per_s": {"100 °C": {"r²SCAN": -4.2, "PBEsol": -3.9, "RPBE": -3.3, "spread": 0.9}, "400 °C": {"r²SCAN": 3.7, "PBEsol": 3.9, "RPBE": 4.2, "spread": 0.5}}, "in_r²SCAN": {"with_no_vacancy": {"distance_from_the_site_Å": 0.0, "neighbours": {"Hf": {"count": 8, "shortest_Å": 3.01, "mean_Å": 3.35}, "N": {"count": 5, "shortest_Å": 2.23, "mean_Å": 2.34}, "Si": {"count": 3, "shortest_Å": 2.62, "mean_Å": 2.86}}, "charge_e": 1.96, "volume_Å³": 12.2, "moment_μB": 0.0}, "at_the_start": {"neighbours": {"Hf": {"count": 9, "shortest_Å": 3.34, "mean_Å": 3.61}, "N": {"count": 5, "shortest_Å": 2.18, "mean_Å": 2.33}, "Si": {"count": 3, "shortest_Å": 2.67, "mean_Å": 2.81}}, "charge_e": 2.17, "volume_Å³": 12.4, "moment_μB": 0.0, "atoms_near": "N 1.18 -1.61 -0.88; N -0.48 0.85 -2.05; N 0.66 2.20 -0.11; N 0.88 -0.80 2.06; N -1.18 1.39 1.73; Si -2.39 -1.17 -0.11; Si -0.69 2.39 -1.28; Si 0.57 -2.92 0.13; N 3.24 0.07 0.10; Hf -0.20 0.46 3.30; Hf 2.78 0.30 2.10; Hf 0.16 3.08 1.71; Hf -1.35 -2.60 2.03"}, "at_the_top": {"neighbours": {"Hf": {"count": 8, "shortest_Å": 3.28, "mean_Å": 3.56}, "N": {"count": 4, "shortest_Å": 2.03, "mean_Å": 2.13}, "Si": {"count": 1, "shortest_Å": 2.83, "mean_Å": 2.83}}, "charge_e": 2.37, "volume_Å³": 12.5, "moment_μB": 0.0, "atoms_near": "N 0.21 -2.00 -0.25; N -1.53 0.63 -1.33; N 2.04 -0.14 0.76; N -0.41 2.03 0.68; Si -1.79 2.13 -0.48; N -0.17 -1.06 2.77; N 0.97 2.05 -1.98; Hf 2.35 -2.24 0.51; Si -0.51 -3.15 0.88; Hf 1.67 0.05 2.89; Hf 1.09 3.17 -0.28; Hf -0.59 0.92 -3.22; N 2.04 -0.55 -2.67; Hf -0.67 -2.82 -1.97"}, "moving_most_across_the_top": "the guest", "at_the_end": {"neighbours": {"Hf": {"count": 8, "shortest_Å": 3.11, "mean_Å": 3.44}, "N": {"count": 6, "shortest_Å": 2.11, "mean_Å": 2.24}, "Si": {"count": 1, "shortest_Å": 2.99, "mean_Å": 2.99}}, "charge_e": 2.38, "volume_Å³": 11.3, "moment_μB": 0.0}, "jump_Å": 2.37, "neighbours_left_behind": 10, "other_atoms_that_moved_over_1_Å": [], "band": [[0.0, 0.0], [0.3, 0.15], [0.8, 0.55], [1.4, 1.26], [2.0, 0.59], [2.3, 0.27], [2.4, 0.32], [2.4, 0.25]], "moved_with_spin": false, "rise_in_the_cell's_pressure_from_start_to_top_GPa": 0.52, "estimated_change_at_a_relaxed_volume_eV": {"barrier": -0.01}}}, {"hop": 2, "cell": 1, "between_sites_of": "Hf", "barrier_eV": {"r²SCAN": 1.31, "PBEsol": 1.38, "RPBE": 1.35}, "end_over_start_eV": {"r²SCAN": -0.12, "PBEsol": -0.12, "RPBE": -0.15}, "substitution_energy_eV": {"r²SCAN": -0.1, "PBEsol": -0.1, "RPBE": -0.11}, "binding_to_the_vacancy_eV": {"r²SCAN": 0.11, "PBEsol": 0.08, "RPBE": 0.08}, "activation_over_the_host's_own_atom_eV": {"r²SCAN": -0.15, "PBEsol": -0.05, "RPBE": -0.1}, "barrier_of_the_host's_own_atom_eV": {"r²SCAN": 1.35, "PBEsol": 1.35, "RPBE": 1.36}, "vacancy's_formation_energy_with_no_guest_eV": {"r²SCAN": 2.23, "PBEsol": 2.63, "RPBE": 1.91}, "log10_of_the_hop's_rate_per_s": {"100 °C": {"r²SCAN": -4.8, "PBEsol": -5.8, "RPBE": -5.3, "spread": 1.0}, "400 °C": {"r²SCAN": 3.4, "PBEsol": 2.8, "RPBE": 3.1, "spread": 0.6}}, "in_r²SCAN": {"with_no_vacancy": {"distance_from_the_site_Å": 0.0, "neighbours": {"Hf": {"count": 9, "shortest_Å": 3.1, "mean_Å": 3.22}, "N": {"count": 4, "shortest_Å": 2.23, "mean_Å": 2.35}, "Si": {"count": 2, "shortest_Å": 2.72, "mean_Å": 2.75}}, "charge_e": 1.49, "volume_Å³": 15.1, "moment_μB": 0.0}, "at_the_start": {"neighbours": {"Hf": {"count": 8, "shortest_Å": 3.1, "mean_Å": 3.24}, "N": {"count": 4, "shortest_Å": 2.25, "mean_Å": 2.35}, "Si": {"count": 2, "shortest_Å": 2.72, "mean_Å": 2.78}}, "charge_e": 1.72, "volume_Å³": 14.5, "moment_μB": 0.0, "atoms_near": "N -1.40 0.97 -1.48; N 2.25 -0.19 0.71; N -2.08 -1.10 0.30; N 1.11 1.94 -0.90; Si 1.06 -1.55 -1.97; Si -1.12 1.93 1.77; Hf 2.07 1.99 1.16; Hf -0.11 0.53 -3.14; Hf -0.88 2.98 -0.84; Hf -2.43 -1.28 -1.70; Hf -3.08 0.99 0.30; Hf 2.32 -2.27 0.23; Hf 2.78 0.63 -1.68; Hf -1.99 -1.00 2.51"}, "at_the_top": {"neighbours": {"Hf": {"count": 6, "shortest_Å": 3.05, "mean_Å": 3.36}, "N": {"count": 3, "shortest_Å": 2.11, "mean_Å": 2.26}, "Si": {"count": 2, "shortest_Å": 2.91, "mean_Å": 2.95}}, "charge_e": 1.81, "volume_Å³": 15.9, "moment_μB": 0.0}, "moving_most_across_the_top": "the guest", "at_the_end": {"neighbours": {"Hf": {"count": 8, "shortest_Å": 3.06, "mean_Å": 3.35}, "N": {"count": 4, "shortest_Å": 2.15, "mean_Å": 2.21}, "Si": {"count": 2, "shortest_Å": 2.62, "mean_Å": 2.95}}, "charge_e": 1.87, "volume_Å³": 13.7, "moment_μB": 0.0}, "jump_Å": 3.19, "neighbours_left_behind": 10, "other_atoms_that_moved_over_1_Å": [], "band": [[0.0, 0.0], [0.0, 0.16], [0.3, 0.67], [0.7, 0.92], [1.1, 1.01], [1.4, 1.14], [1.9, 1.33], [2.5, 0.65], [2.8, 0.38], [3.1, -0.01], [3.2, -0.07]], "moved_with_spin": false, "rise_in_the_cell's_pressure_from_start_to_top_GPa": 0.25, "estimated_change_at_a_relaxed_volume_eV": {"barrier": 0.0}}}, {"hop": 3, "cell": 2, "between_sites_of": "Hf", "barrier_eV": {"r²SCAN": 2.69, "PBEsol": 2.59, "RPBE": 2.41}, "end_over_start_eV": {"r²SCAN": -0.25, "PBEsol": -0.35, "RPBE": -0.1}, "substitution_energy_eV": {"r²SCAN": -0.14, "PBEsol": -0.13, "RPBE": -0.15}, "binding_to_the_vacancy_eV": {"r²SCAN": -0.1, "PBEsol": -0.08, "RPBE": -0.09}, "activation_over_the_host's_own_atom_eV": {"r²SCAN": -0.05, "PBEsol": -0.06, "RPBE": -0.04}, "barrier_of_the_host's_own_atom_eV": {"r²SCAN": 2.84, "PBEsol": 2.73, "RPBE": 2.54}, "log10_of_the_hop's_rate_per_s": {"100 °C": {"r²SCAN": -23.5, "PBEsol": -22.0, "RPBE": -19.6, "spread": 3.9}, "400 °C": {"r²SCAN": -7.0, "PBEsol": -6.2, "RPBE": -4.9, "spread": 2.1}}, "in_r²SCAN": {"with_no_vacancy": {"distance_from_the_site_Å": 0.1, "neighbours": {"Hf": {"count": 9, "shortest_Å": 3.26, "mean_Å": 3.48}, "N": {"count": 4, "shortest_Å": 2.07, "mean_Å": 2.31}, "Si": {"count": 2, "shortest_Å": 2.77, "mean_Å": 2.78}}, "charge_e": 2.0, "volume_Å³": 13.5, "moment_μB": 0.0}, "at_the_start": {"neighbours": {"Hf": {"count": 8, "shortest_Å": 3.34, "mean_Å": 3.54}, "N": {"count": 4, "shortest_Å": 2.03, "mean_Å": 2.28}, "Si": {"count": 2, "shortest_Å": 2.75, "mean_Å": 2.83}}, "charge_e": 2.14, "volume_Å³": 13.3, "moment_μB": 0.0, "cell's_moment_μB": 0.4, "atoms_near": "N -1.98 0.21 0.40; N 0.53 -2.01 0.37; N 0.23 1.40 -1.67; Si 1.37 1.82 1.54; N 2.16 -0.76 -1.61; Si 0.23 0.07 2.90; Hf 1.26 2.95 -0.93; Hf -2.32 0.50 2.34; Hf 1.12 0.34 -3.14; Hf 2.60 -2.20 -0.05; Hf -3.10 -1.52 0.07; N -2.00 -2.49 -1.35"}, "at_the_top": {"neighbours": {"Hf": {"count": 5, "shortest_Å": 2.99, "mean_Å": 3.45}, "N": {"count": 2, "shortest_Å": 1.99, "mean_Å": 2.03}, "Si": {"count": 2, "shortest_Å": 2.65, "mean_Å": 2.82}}, "charge_e": 2.03, "volume_Å³": 15.9, "moment_μB": 0.0, "atoms_near": "N -1.76 -0.83 0.41; N 0.85 0.46 -1.82; Si 2.01 0.83 1.52; Si 0.74 -1.12 2.66; Hf 2.03 1.94 -1.03; N 0.41 3.00 -0.31; Hf -1.86 -0.70 2.43; N 0.98 -3.33 0.39"}, "moving_most_across_the_top": "the guest", "at_the_end": {"neighbours": {"Hf": {"count": 7, "shortest_Å": 3.15, "mean_Å": 3.43}, "N": {"count": 5, "shortest_Å": 2.02, "mean_Å": 2.22}, "Si": {"count": 1, "shortest_Å": 3.12, "mean_Å": 3.12}}, "charge_e": 2.31, "volume_Å³": 12.1, "moment_μB": 0.0}, "jump_Å": 2.94, "neighbours_left_behind": 10, "other_atoms_that_moved_over_1_Å": [], "band": [[0.0, 0.0], [0.2, 0.23], [0.7, 1.7], [1.3, 2.61], [1.8, 2.06], [2.4, 1.12], [2.7, 0.26], [2.9, -0.18], [2.9, -0.25]], "moved_with_spin": false, "rise_in_the_cell's_pressure_from_start_to_top_GPa": 0.59, "estimated_change_at_a_relaxed_volume_eV": {"barrier": -0.05}}}, {"hop": 4, "cell": 3, "between_sites_of": "Hf", "barrier_eV": {"r²SCAN": 1.85, "PBEsol": 1.84, "RPBE": 1.52}, "end_over_start_eV": {"r²SCAN": 1.08, "PBEsol": 1.16, "RPBE": 0.89}, "substitution_energy_eV": {"r²SCAN": 0.09, "PBEsol": 0.05, "RPBE": 0.03}, "binding_to_the_vacancy_eV": {"r²SCAN": 0.06, "PBEsol": 0.04, "RPBE": 0.02}, "activation_over_the_host's_own_atom_eV": {"r²SCAN": -0.05, "PBEsol": -0.03, "RPBE": -0.05}, "barrier_of_the_host's_own_atom_eV": {"r²SCAN": 1.84, "PBEsol": 1.82, "RPBE": 1.55}, "vacancy's_formation_energy_with_no_guest_eV": {"r²SCAN": 2.15, "PBEsol": 2.54, "RPBE": 1.77}, "log10_of_the_hop's_rate_per_s": {"100 °C": {"r²SCAN": -12.0, "PBEsol": -11.9, "RPBE": -7.7, "spread": 4.3}, "400 °C": {"r²SCAN": -0.7, "PBEsol": -0.6, "RPBE": 1.7, "spread": 2.4}}, "in_r²SCAN": {"with_no_vacancy": {"distance_from_the_site_Å": 0.0, "neighbours": {"Hf": {"count": 10, "shortest_Å": 3.13, "mean_Å": 3.28}, "N": {"count": 6, "shortest_Å": 2.05, "mean_Å": 2.24}}, "charge_e": 2.26, "volume_Å³": 10.9, "moment_μB": 0.0}, "at_the_start": {"neighbours": {"Hf": {"count": 9, "shortest_Å": 3.06, "mean_Å": 3.32}, "N": {"count": 7, "shortest_Å": 2.1, "mean_Å": 2.33}}, "charge_e": 2.34, "volume_Å³": 11.1, "moment_μB": 0.0, "atoms_near": "N 1.13 -1.56 -0.85; N 0.57 1.03 -1.84; N -1.99 0.90 -0.45; N 2.02 0.10 1.16; N -0.43 -1.07 2.06; N -1.43 -1.96 -0.47; N 0.09 2.05 1.67; Hf 0.85 0.46 2.90; Hf 2.28 -0.30 -2.18; Hf 2.51 -1.91 0.68; Hf -1.81 2.52 1.03; Hf -3.08 -0.83 -0.84; Hf -1.55 1.24 -2.67; Hf 0.01 -3.00 -1.78; Hf -0.88 -3.19 1.17; Hf -2.44 -0.76 2.45"}, "at_the_top": {"neighbours": {"Hf": {"count": 8, "shortest_Å": 3.11, "mean_Å": 3.46}, "N": {"count": 3, "shortest_Å": 1.99, "mean_Å": 2.05}, "Si": {"count": 1, "shortest_Å": 2.74, "mean_Å": 2.74}}, "charge_e": 2.1, "volume_Å³": 14.0, "moment_μB": 0.0, "atoms_near": "N -1.03 0.46 1.64; N 1.06 -1.35 1.10; N -0.49 -0.46 -2.01; Si 0.61 2.58 -0.68; Hf 0.73 1.15 -2.80; Hf -0.28 -1.30 2.84; Hf 1.07 -1.97 -2.28; Hf -3.00 0.80 0.96; N -3.25 -0.68 -0.54; N -0.05 -3.23 -0.98; N 2.35 -0.16 -2.57"}, "moving_most_across_the_top": "the guest", "at_the_end": {"neighbours": {"Hf": {"count": 7, "shortest_Å": 3.06, "mean_Å": 3.35}, "N": {"count": 4, "shortest_Å": 2.02, "mean_Å": 2.14}, "Si": {"count": 1, "shortest_Å": 2.78, "mean_Å": 2.78}}, "charge_e": 2.19, "volume_Å³": 12.4, "moment_μB": 0.0, "cell's_moment_μB": 0.2}, "jump_Å": 2.73, "neighbours_left_behind": 10, "other_atoms_that_moved_over_1_Å": [], "band": [[0.0, 0.0], [0.4, 0.24], [0.9, 0.84], [1.5, 1.62], [2.0, 1.87], [2.4, 1.79], [2.6, 1.33], [2.7, 1.13]], "moved_with_spin": false, "rise_in_the_cell's_pressure_from_start_to_top_GPa": 0.49, "estimated_change_at_a_relaxed_volume_eV": {"barrier": 0.0}}}], "run_times": ["r²SCAN relaxations and elastic bands in our DFT code, for a hop into a vacancy, 3 runs (111 atoms): 30 to 61 s each on one H200.", "searches for lower electronic states, and single points in r²SCAN, PBEsol and RPBE, in our DFT code, 4 runs (111 atoms): 88 to 155 s each on one H200.", "a search for paths on the learned potential PET-MAD-S 1.6, 4 runs (111 atoms): 631 to 779 s each on 4 vCPUs (AMD EPYC).", "r²SCAN relaxations and elastic bands in our DFT code, for a hop into a vacancy, 5 runs (111 atoms): 25 to 57 s each on one H100.", "searches for lower electronic states, and single points in r²SCAN, PBEsol and RPBE, in our DFT code, 11 runs (111 to 112 atoms): 41 to 171 s each on one H100.", "r²SCAN relaxations in our DFT code, of a guest on the host's site, 4 runs (112 atoms): 216 to 284 s each on 8 vCPUs (AMD EPYC 9755).", "r²SCAN relaxation of an element's crystal in our DFT code, 2 runs (2 atoms): 12 to 15 s each on 8 vCPUs (AMD EPYC).", "PBEsol relaxation of an element's crystal in our DFT code, 2 runs (2 atoms): 8 to 10 s each on 8 vCPUs (AMD EPYC).", "RPBE relaxation of an element's crystal in our DFT code, 2 runs (2 atoms): 9 to 11 s each on 8 vCPUs (AMD EPYC)."]}